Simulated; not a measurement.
{"formula": "NaNpCl5", "space_group": "C2/c", "property": "magnetic ground state among collinear orders", "method": {"name": "r²SCAN+U (U = 1 eV on Np)", "program": "dft", "known_error": "Our tests don't give its error for the magnetic order of a compound of Np or Pu, and it can choose the wrong order, or give one to a crystal that really has none."}, "notes": ["The moments are spins alone, and a site's is that within a sphere whose radius is about 0.4 of its atom's shortest bond.", "The values with spin–orbit coupling rest on a further run, with no atom moved and the spins started along c. All the others leave it out. A small change in an actinide's spin doesn't show that the coupling matters little.", "The moments on neptunium are the spins alone, without the orbital moment, which opposes the spin and is usually as large or larger. The real moments on neptunium, and their order, may be quite different, or they may vanish."], "caution": "Some of these results are doubtful; see the notes after them.", "values": {"magnetic_order": "ferromagnetic", "kind_of_order_is_decided_in_this_method": false, "net_moment_μB_per_formula_unit": 3.0, "magnetisation_T": 0.16, "site_moments_μB": {"Np": 2.86}, "with_spin_orbit": {"sizes_of_spin_moments_μB": {"Np": 2.71}, "net_spin_moment_μB_per_formula_unit": 2.87}, "without_it_on_the_same_k_points": {"sizes_of_spin_moments_μB": {"Np": 2.86}, "net_spin_moment_μB_per_formula_unit": 3.0}, "list_of_orders": [{"order": "spins opposed in none of the Np–Np pairs at 5.17 Å and all at 7.06 Å", "energy_meV_per_magnetic_atom": -0.4}, {"order": "spins opposed in none of the Np–Np pairs at 5.17 Å and half at 7.06 Å", "energy_meV_per_magnetic_atom": -0.3}, {"order": "spins opposed in half of the Np–Np pairs at 5.17 Å and none at 7.06 Å", "energy_meV_per_magnetic_atom": 0.0}, {"order": "spins opposed in half of the Np–Np pairs at 5.17 Å and all at 7.06 Å", "energy_meV_per_magnetic_atom": 0.0}, {"order": "parallel spins", "energy_meV_per_magnetic_atom": 0}, {"order": "spins opposed in all of the Np–Np pairs at 5.17 Å and all at 7.06 Å", "energy_meV_per_magnetic_atom": 0.4}]}, "structure": {"cell": {"a": 11.534, "b": 8.162, "c": 10.331, "beta": 116.04}, "sites": [["Na", "4e", 0, 0.4785, 0.25], ["Np", "4a", 0, 0, 0], ["Cl", "4e", 0, 0.1091, 0.25], ["Cl", "8f", 0.0649, 0.2952, 0.9716], ["Cl", "8f", 0.237, 0.0833, 0.6396]], "relaxed_in": "r²SCAN+U (U = 1 eV on Np)", "starting_structure": "a calculated one from the Alexandria database"}, "ground_state": {"method": "r²SCAN+U", "program": "dft", "energy_above_hull_meV_per_atom": 39}, "notes_on_the_results": {"notes": ["By their coarse meshes of k-points, the list's energies can be several meV off.", "The lowest orders that were compared lie within 1 meV per magnetic atom of each other, so in this method the crystal would order only below about 10 K, if at all, unless other pairs of spins couple more strongly.", "The magnetic order is undecided, since the lowest states are too close to rank with confidence. One of them has opposed spins and no net moment, and the values are for another. The pairs that Cl bridges at over 140° are Np–Cl–Np at 5.17 Å (142°).", "This is the lowest state found from eight collinear starts. The list's distances and energies, per Np, are from rougher runs with fewer k-points, on the structure relaxed from parallel spins. With the full k-points, and relaxed only where that promised a gain, the best other state lies within 0.1 meV per Np of it. The gap depends on the order: in r²SCAN+U and on the same k-points, another state, with opposed spins and no net moment, has a gap that is 0.07 eV wider. In the rougher runs, an opposed order at +0.4 meV per Np has a gap in r²SCAN+U that is 0.14 eV wider than parallel spins'. The list leaves out further states, from +0.4 up.", "The electrons with a U may settle in several states, and this is the lowest that a search found in this cell."]}}